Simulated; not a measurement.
{"formula": "CsNaPaCl6", "space_group": "P-31c", "property": "band gap", "method": {"name": "HSE06, without phonons or spin–orbit coupling", "program": "dft", "known_error": "We have no test on such magnets, and in our tests on four magnetic dioxides of actinides HSE06 missed the measured gap by 0.3 eV on average."}, "notes": ["HSE06's band edges were sought on its k-mesh, at points where the ground state's bands lie at or near their edges, and where its own levels pointed to a narrower gap. So a place that symmetry doesn't fix is usually taken from those bands, and is only rough.", "Spin–orbit coupling, which is left out, splits a partly filled f shell, and may change this gap markedly.", "Coordinates of k are in the reciprocal axes of the conventional cell.", "The remaining notes are on the crystal's structure and ground state.", "Few compounds of Pa have been made, so a missing competing phase is likelier than usual.", "A partly filled 5f shell has several states in r²SCAN, and a calculation can end in one that is up to 0.1 eV per atom above the lowest, with another gap and another ranking of the magnetic orders.", "r²SCAN puts the filled 5f levels of protactinium too high and the empty ones too low, so the real gap may be much wider than r²SCAN's, as it was by 1.5 to 2 eV in our tests of three dioxides.", "r²SCAN+rVV10 can choose the wrong magnetic order, or give one to a crystal that really has none."], "caution": "The crystal's structure or ground state is in some doubt; see the notes after the results.", "values": {"band_gap_eV": 3.48, "gap_type": "direct", "valence_top_at": "near k = (0.17, 0.17, 0.33)", "conduction_bottom_at": "near k = (0.17, 0.17, 0.33)", "least_direct_gap_eV": 3.48, "band_gap_with_spin_orbit_eV": null}, "structure": {"cell": {"a": 7.071, "c": 15.026}, "sites": [["Cs", "2b", 0, 0, 0], ["Na", "2c", "1/3", "2/3", 0.25], ["Pa", "2d", "2/3", "1/3", 0.25], ["Cl", "12i", 0.0129, 0.3764, 0.648]], "relaxed_in": "r²SCAN+rVV10", "starting_structure": "a calculated one from the Alexandria database"}, "ground_state": {"method": "r²SCAN+rVV10", "program": "dft", "energy_above_hull_meV_per_atom": 40, "band_gap_eV": 1.36, "band_gap_with_spin_orbit_eV": 1.08, "magnetic_order": "ferromagnetic", "kind_of_order_is_decided_in_this_method": false}, "notes_on_the_results": {"notes": ["Both edges belong to the majority spin.", "The valence bands are as high at Γ, to within 0.01 eV.", "HSE06 with spin–orbit coupling isn't set up here for magnets. The change that the coupling makes in r²SCAN+rVV10 would leave a gap of 3.20 eV, but what it does to this partly filled shell there needn't hold in HSE06.", "The remaining notes are on the crystal's structure and ground state.", "The ground state's moments on protactinium are the spins alone, without the orbital moments that spin–orbit coupling brings. The real moments on protactinium, and their order, may be quite different, or they may vanish.", "The magnetic order is undecided, since the lowest states are too close to rank with confidence. The spins lie 7.1 Å or more apart and hardly couple, so they would be paramagnetic at all but the lowest temperatures."]}, "run_times": {"this_property": ["HSE06 single point with band energies (18 atoms, 12 k-points, bands at 3 k-points, spin-polarised): 3.9 min on 16 vCPUs (AMD EPYC).", "HSE06 single point with band energies (18 atoms, 12 k-points, bands at 3 k-points, spin-polarised): 2.4 min on 32 vCPUs (AMD EPYC).", "PBEsol+U single point, 2 runs (18 atoms, 4 k-points, spin-polarised): 26 to 33 s each on 4 vCPUs (Intel Xeon).", "PBEsol+U search for the lowest filling of the orbitals (18 atoms, 4 k-points, spin-polarised, light settings): 66 s on 4 vCPUs (Intel Xeon).", "Together these used 2.4 vCPU-hours."]}}